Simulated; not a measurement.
{"formula": "Sc2Ir2Zn", "space_group": "C2/c", "property": "relaxed structure and formation energy", "method": {"name": "r²SCAN", "program": "our DFT code", "known_error": "On alloys and other crystals with few anions or none in our tests, it missed measured formation enthalpies by 0.05 eV per atom and volumes by 1.5% on average. Its competing phases and elements may have used any of our builds. Put on one zero, their energies agreed within 0.13 meV per atom in nine of ten, but about one magnetic run in fifty ended in another state."}, "notes": ["The values with spin–orbit coupling rest on a further run, with no atom moved. All the others leave it out. In our tests on six compounds, our DFT code and VASP differed by 0.01 eV per atom on average in the coupling's effect on the formation energy.", "The hull is built from a list of measured and predicted phases of these elements, in the same method. Most of those were relaxed by a learned potential and then loosely by DFT, which in a few left the potential's cell as it was.", "In our tests the cohesive energies of 22 transition metals missed by 0.4 eV per atom on average, and a compound carries its elements' errors in proportion.", "The states at the Fermi level are averaged over about 0.1 eV.", "The formation energy is relative to hcp Sc (ferromagnetic in r²SCAN, unlike the real metal; the moments lower that metal by about 40 meV per Sc atom), fcc Ir and hcp Zn.", "Our list of phases has no other structure of this formula, so none was compared."], "values": {"formation_energy_eV_per_atom": -0.817, "energy_above_hull_meV_per_atom": 123, "cohesive_energy_eV_per_atom": 5.57, "band_gap_eV": 0.0, "states_at_fermi_level_per_eV_per_atom": 0.35, "unenhanced_sommerfeld_coefficient_mJ_per_K2_per_mol_of_atoms": 0.84, "density_g_per_cm3": 10.1, "volume_Å3_per_atom": 17.75, "magnetic_order": "none", "formation_energy_with_spin_orbit_eV_per_atom": -0.807, "band_gap_with_spin_orbit_eV": 0.0, "states_at_fermi_level_with_spin_orbit_per_eV_per_atom": 0.3, "dimensions_of_bonding": 3, "is_polar": false, "nearest_neighbours_Å": {"Ir–Ir": 2.51, "Ir–Zn": 2.54, "Sc–Ir": 2.7}, "neighbours": {"Sc": "6 Ir at 2.70 to 3.23 Å, 4 Zn at 3.05 to 3.27 Å and 5 Sc at 3.29 to 3.65 Å", "Ir": "2 Ir at 2.51 and 3.00 Å, 2 Zn at 2.54 and 2.60 Å and 6 Sc at 2.70 to 3.23 Å", "Zn": "4 Ir (2 at 2.54 and 2 at 2.60 Å) and 8 Sc at 3.05 to 3.27 Å"}, "lowest_mixture_of_other_formulas": [{"formula": "ScIr", "space_group": "Pm-3m", "share_of_atoms": 0.7, "formation_energy_eV_per_atom": -1.122, "structure_is_from": "the Materials Project"}, {"formula": "ScIrZn4", "space_group": "F-43m", "share_of_atoms": 0.3, "formation_energy_eV_per_atom": -0.517, "structure_is_from": "Alexandria"}], "energy_above_that_mixture_meV_per_atom": 123}, "structure": {"cell": {"a": 9.708, "b": 5.054, "c": 7.659, "beta": 109.18}, "sites": [["Sc", "8f", 0.1458, 0.1571, 0.1488], ["Ir", "8f", 0.1355, 0.3446, 0.5175], ["Zn", "4e", 0, 0.6636, 0.25]], "relaxed_in": "r²SCAN", "before_relaxation": {"source": "a guess, made by putting other elements into a known structure and scaling its cell", "space_group": "C2/c", "cell": {"a": 9.351, "b": 5.209, "c": 7.585, "beta": 107.19}, "sites": [["Sc", "8f", 0.146, 0.151, 0.1478], ["Ir", "8f", 0.1355, 0.3505, 0.5209], ["Zn", "4e", 0, 0.6261, 0.25]]}}, "notes_on_the_results": {"notes": ["DFT reaches this structure both by itself and after a learned potential has taken the relaxation's first steps. No distortion of lower symmetry was looked for, except any that an order of spins or orbitals brings, so the crystal may be unstable against one.", "No lower state came from starting with parallel spins."]}, "run_times": {"relaxation_and_ground_state": ["The learned potential PET-MAD, first guess at the structure, which DFT may not use (10 atoms): 14 s on 4 vCPUs (Intel Xeon).", "Our DFT code, r²SCAN single point, 3 runs (10 atoms): from 9 s (72 k-points, spin-polarised) to 13 s (192 k-points, light settings) on 4 vCPUs (AMD EPYC), summing to 32 s.", "Our DFT code, r²SCAN single point, 3 runs (10 atoms): from 9 s (192 k-points, spin-polarised, light settings) to 13 s (540 k-points) on 16 vCPUs (AMD EPYC), summing to 33 s.", "Our DFT code, r²SCAN relaxation, 2 runs (10 atoms): 13 s (90 k-points, 6 steps) and 17 s (240 k-points, 7 steps) on 16 vCPUs (AMD EPYC).", "Our DFT code, r²SCAN single point with band energies (10 atoms, 240 k-points, bands at 356 k-points): 19 s on 16 vCPUs (AMD EPYC).", "Our DFT code, r²SCAN single point with density of states (10 atoms, 98 k-points, 784-point k-mesh for the density of states): 11 s on 16 vCPUs (AMD EPYC).", "Our DFT code, r²SCAN+SOC single point with density of states (10 atoms, 98 k-points, 784-point k-mesh for the density of states): 34 s on 16 vCPUs (AMD EPYC).", "Together these used 37 vCPU-minutes."]}}